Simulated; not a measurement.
{"formula": "TbBi2O4Cl", "space_group": "P4/mmm", "property": "electronic permittivity and Born charges", "method": {"name": "HSE06 perturbation theory, with the ions held, on the structure from r²SCAN", "program": "our DFT code", "known_error": "In our tests of HSE06 on 19 crystals without moments, the electronic permittivity was typically 2% from the measured one, and at worst 35% too low, but no tested crystal had 4f in the core."}, "notes": ["The indices and the reflectance, at normal incidence, hold well below the gap and above the vibrations, and the polarisability is by Clausius and Mossotti's relation. A single permittivity is a mean over directions, and the single index and the reflectance follow from the mean electronic permittivity. The principal indices are listed lowest first, and the birefringence is their spread.", "Tensors have x along a and y in the plane of a and b, and a Born tensor is that of the atom at its site's listed position, with a row for each direction of the field.", "The structure's stability wasn't tested in HSE06.", "The values leave out spin–orbit coupling.", "The remaining notes are on the crystal's structure and ground state.", "Tb is calculated as trivalent, with its 4f electrons held in the core, so their moment and levels are left out. Its PAW file is pslibrary's, regenerated with an added f projector that was set by agreement with VASP.", "Tb's filled 4f level can really lie above the anions' bands, and narrow the gap greatly.", "The gap in r²SCAN is typically 20 to 30% too narrow, by our tests.", "With spin–orbit coupling a gap in r²SCAN is usually too narrow, so it needn't be nearer the real one than the gap without.", "The ground state's values with spin–orbit coupling are our DFT code's without it, plus the changes that VASP finds in r²SCAN, since our DFT code can't add it with our PAW files that hold 4f electrons in the core."], "caution": "The crystal's structure or ground state is in some doubt; see the notes after the results.", "values": {"electronic_permittivity": 4.86, "refractive_index": 2.21, "principal_refractive_indices": [2.107, 2.253, 2.253], "birefringence": 0.146, "reflectance_below_the_gap": 0.141, "electronic_polarisability_Å3_per_formula_unit": 18.1, "electronic_permittivity_tensor": [[5.08, 0, 0], [0, 5.08, 0], [0, 0, 4.44]], "born_charges_e": [{"site": "Tb", "mean": 4.13, "tensor": [[3.7, 0, 0], [0, 3.7, 0], [0, 0, 4.99]]}, {"site": "Bi", "mean": 4.24, "tensor": [[5.0, 0, 0], [0, 5.0, 0], [0, 0, 2.71]]}, {"site": "O", "mean": -2.69, "tensor": [[-3.77, 0, 0], [0, -2.15, 0], [0, 0, -2.16]]}, {"site": "Cl", "mean": -1.83, "tensor": [[-1.86, 0, 0], [0, -1.86, 0], [0, 0, -1.78]]}]}, "structure": {"cell": {"a": 3.868, "c": 8.989}, "sites": [["Tb", "1a", 0, 0, 0], ["Bi", "2h", 0.5, 0.5, 0.2776], ["O", "4i", 0, 0.5, 0.1547], ["Cl", "1b", 0, 0, 0.5]], "relaxed_in": "r²SCAN", "starting_structure": "a measured one from the Crystallography Open Database"}, "ground_state": {"method": "r²SCAN", "program": "our DFT code", "energy_above_hull_meV_per_atom": 0, "magnetic_order_without_4f_moments": "none"}, "notes_on_the_results": {"notes": ["The remaining notes are on the crystal's structure and ground state.", "The ground state's band edges weren't searched for again with spin–orbit coupling, so its gap with that may be too wide."]}, "run_times": {"this_property": ["Our DFT code, HSE06 single point (8 atoms, 32 k-points): 24 s on 16 vCPUs (Intel Xeon).", "Our DFT code, HSE06 DFPT permittivity and Born charges with their ground state (8 atoms, 32 k-points, 256-point k-mesh for the field's response in a reduced basis, 400-point k-mesh for the sum of the electric susceptibility, 18-point k-mesh for the exact exchange in that response): 9.3 min on 32 vCPUs (Intel Xeon).", "Together these used 5.1 vCPU-hours."]}}